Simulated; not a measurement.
{"material": "amorphous SiO₂/largely crystalline HfO₂ with an oxide layer of 75% Sc and 25% V", "family": "dipole layers between amorphous silica and largely crystalline hafnia", "design": {"dopant": "V", "codopant": "Sc", "share": 75}, "added_cations_1e14_per_cm2": {"Sc": 5.44, "V": 1.81}, "method": "Learned potentials made this structure. NEP89 quenched the two films, and PET-MAD relaxed them, and then, with every mass set to 25 u, melted the middle of the stack at 5000 K, held it at 3200 K for 4.5 ps, cooled it to 1400 K in 9 ps and then to 100 K, and relaxed it. r²SCAN at 500 eV (PAW, Γ point, dipole correction) then relaxed it for up to 12 steps, towards 0.12 eV/Å. Atoms tagged 0 stayed where the potentials put them, and those tagged 2 moved as one body. The undoped stacks' and crystalline oxides' values were calculated beforehand in the DFT code, with the same PAW files. A threshold shift is the vacuum step of a blank, which is the same stack with a layer of HfO₂, less this stack's.", "check_against_measurements": "This method missed its check: for six elements, differences between mean shifts were 0.32 V off, where 0.25 was allowed and predicting no change gives 0.44. That supports a large change's direction, and not its size. The other quantities are unchecked. Measured with Sc alone, in other stacks: −0.05 V for a whole film of its oxide, with fixed charge taken out (Adachi et al., ECS Transactions 11(4), 157, 2007). No measured shift was compared for V.", "limits": "There is no silicon channel, gate metal or fixed charge, and the layer was put at the interface by hand. The potentials have no explicit long-range electrostatics. PET-MAD's energies favour large dipoles more than r²SCAN's do, so it probably exaggerates differences between layers. The slab's free faces can set its gap. The melt's height is fixed by an assumed volume for each oxide, which the added thickness mostly repeats.", "note": "This is one small glass. Its step scatters from glass to glass by 0.6 to 1.2 V, depending on the layer, so only the mean of many is a prediction. A state's shares are as the DFT code divides it among the atoms, and another division would give other shares.", "zero_of_the_shifts": "The blank only adds HfO₂ to HfO₂, which should shift nothing, yet its vacuum step lies 0.26 ± 0.05 V from that of the stack with no layer, for an unknown cause. So the zero of these shifts is unsure by about that much, and those from the blank were mostly more negative than the measured ones. This layer's mean shift is negative from the blank and positive from the stack with no layer, so the calculation doesn't show which way it moves a threshold.", "threshold_shift_of_all_cells_V": {"mean": -0.195, "standard_error": 0.083, "cells": 126, "mean_from_the_stack_with_no_layer": 0.074}, "r2SCAN": {"vacuum_step_hafnia_less_silica_eV": -0.315, "slab_gap_eV": 2.598, "highest_filled_state_shares": {"O": 0.94, "Si": 0.01, "Hf": 0.02, "Sc": 0.03, "V": 0.0}, "lowest_empty_state_shares": {"O": 0.26, "Si": 0.0, "Hf": 0.03, "Sc": 0.02, "V": 0.69}, "threshold_shift_V": -0.139, "largest_force_left_eV_per_angstrom": 0.093, "dopants": {"Sc": {"effective_coordination_number": 5.18, "oxygen_bond_angstrom": 2.103, "share_of_its_oxygens_on_Si": 0.44, "share_of_its_oxygens_on_Hf": 0.68}, "V": {"effective_coordination_number": 4.24, "oxygen_bond_angstrom": 1.748, "share_of_its_oxygens_on_Si": 0.0, "share_of_its_oxygens_on_Hf": 0.89}}, "Si_O_Si_bridges": 40, "oxygens_on_one_Si": 15, "O_O_bonds": 0}, "structure_from_the_learned_potentials": {"cell_angstrom": [10.5, 10.5, 29.0], "elements": "O O Si Si Si O O O Si O O Si O O Si O Si O Si Si O O O O O Si O Si O O O O Si O Si Si O O Si O O O O Si O O O O O O Si O O Si O O O O O O Si O Si O Si Si O O O Si Si O O O O O O O Hf O O Hf O Hf O Hf Hf O Hf O Hf Hf O O Hf O O O Hf O O O O O O Hf O O Hf O O Hf O O Hf O Hf O Hf O Hf Hf Hf O Hf O Hf O O O Hf O O O O O O O O O Hf O O Hf O O O Sc O O Sc O O O O Sc O Sc O V O O O V Sc Sc", "tags": "1110001110011001101110100001111000000010001001111010111100111110101110002211112111212211122112112221222112211121111121111221221112121211221111121111111111111111111111", "positions_angstrom": [[4.736, 9.171, 10.397], [9.667, 1.085, 10.194], [1.489, 6.772, 10.797], [5.177, 0.056, 6.781], [10.236, 8.836, 7.167], [8.065, 0.122, 8.48], [8.153, 0.46, 12.907], [1.575, 0.402, 10.695], [7.38, 10.014, 11.844], [1.141, 4.42, 7.56], [4.697, 5.555, 5.6], [5.424, 10.425, 15.904], [9.309, 0.97, 15.035], [2.021, 5.082, 5.196], [1.091, 3.98, 5.994], [0.534, 7.678, 11.783], [0.949, 7.901, 13.36], [6.965, 6.523, 6.744], [9.159, 10.171, 9.568], [4.821, 5.065, 9.352], [1.007, 6.234, 9.336], [5.476, 10.496, 8.344], [8.254, 6.609, 9.264], [4.266, 1.364, 6.382], [8.49, 2.088, 6.751], [3.159, 6.142, 5.726], [2.283, 10.496, 5.41], [5.155, 0.131, 9.912], [2.07, 5.555, 11.729], [1.474, 2.63, 9.978], [5.015, 6.668, 9.541], [9.384, 10.019, 6.371], [2.674, 8.983, 5.924], [4.204, 9.258, 6.502], [2.622, 1.268, 6.394], [8.585, 3.684, 6.408], [8.774, 4.814, 7.588], [2.877, 6.382, 7.313], [2.402, 1.306, 9.56], [6.706, 0.15, 6.175], [2.934, 7.616, 5.042], [1.292, 8.655, 6.756], [2.507, 8.499, 16.077], [8.154, 0.487, 6.902], [1.854, 2.555, 5.816], [8.438, 9.35, 10.762], [3.24, 4.724, 9.233], [6.882, 8.785, 12.777], [5.472, 4.216, 10.572], [9.471, 7.399, 6.974], [6.334, 4.381, 11.958], [7.084, 4.106, 5.817], [4.526, 7.095, 12.043], [0.494, 1.658, 10.914], [6.362, 0.45, 10.948], [2.686, 7.738, 10.317], [10.009, 3.853, 5.561], [5.543, 4.683, 7.964], [2.332, 8.788, 13.456], [9.874, 5.274, 11.166], [8.559, 5.896, 10.662], [7.323, 3.168, 12.247], [3.384, 8.597, 14.704], [2.164, 1.002, 7.954], [4.262, 7.675, 10.576], [2.068, 5.464, 8.377], [0.069, 2.431, 12.288], [3.965, 1.252, 9.968], [7.262, 5.801, 11.6], [8.352, 6.4, 7.606], [6.032, 5.204, 6.49], [10.206, 9.215, 8.748], [9.32, 3.338, 22.313], [1.815, 10.199, 21.694], [9.825, 1.773, 20.447], [4.434, 9.814, 14.734], [7.605, 6.36, 14.569], [4.467, 6.734, 18.333], [3.257, 8.599, 22.143], [9.541, 3.45, 18.48], [4.08, 3.806, 18.994], [2.155, 3.472, 15.882], [9.899, 8.683, 23.958], [5.656, 3.574, 20.504], [1.845, 1.604, 23.619], [3.026, 1.563, 21.956], [6.501, 2.969, 16.588], [4.891, 5.674, 20.978], [8.733, 2.357, 13.544], [4.074, 3.381, 22.109], [8.632, 1.42, 22.108], [0.541, 0.13, 19.985], [9.826, 0.327, 18.334], [6.756, 4.755, 22.854], [5.832, 10.441, 20.9], [2.18, 10.341, 18.603], [9.711, 7.033, 22.072], [7.158, 7.746, 23.884], [5.882, 6.619, 22.933], [2.799, 8.165, 20.188], [9.826, 10.174, 21.818], [1.45, 3.555, 21.82], [1.926, 8.651, 23.773], [7.356, 4.726, 20.184], [1.458, 2.667, 17.954], [0.572, 6.925, 23.533], [1.669, 6.815, 21.834], [1.971, 1.788, 20.185], [5.802, 7.256, 19.905], [2.025, 5.129, 19.873], [1.838, 5.03, 23.842], [3.279, 1.582, 18.4], [9.931, 6.764, 18.216], [7.76, 4.811, 16.875], [0.494, 7.455, 16.34], [7.459, 7.271, 18.752], [8.665, 5.243, 22.074], [1.705, 7.498, 18.036], [0.728, 3.501, 19.759], [4.464, 10.37, 17.281], [0.963, 6.883, 19.81], [2.969, 5.176, 22.134], [0.457, 3.387, 23.514], [8.021, 1.778, 17.128], [8.328, 8.542, 22.479], [9.841, 1.422, 23.801], [3.363, 8.742, 18.206], [9.979, 5.214, 20.32], [5.096, 4.635, 16.69], [7.325, 10.336, 22.477], [8.579, 5.282, 18.649], [9.862, 5.213, 23.854], [7.672, 3.389, 14.945], [5.342, 8.391, 21.696], [7.348, 7.032, 21.411], [10.31, 8.702, 19.812], [3.887, 6.766, 23.194], [4.253, 0.023, 22.381], [5.129, 9.09, 19.39], [7.569, 10.183, 19.639], [8.8, 8.844, 18.492], [6.925, 1.984, 21.085], [4.538, 1.393, 20.151], [0.633, 10.272, 23.407], [3.551, 2.303, 16.572], [5.796, 1.451, 15.556], [4.27, 7.206, 14.546], [6.048, 7.114, 13.408], [1.371, 6.487, 14.092], [5.407, 4.963, 13.156], [9.98, 1.845, 16.815], [10.28, 8.479, 14.302], [9.959, 5.794, 15.837], [9.41, 4.428, 13.705], [6.363, 2.818, 18.658], [3.42, 5.714, 13.321], [2.507, 5.168, 16.926], [8.559, 9.694, 14.834], [6.815, 9.564, 15.89], [8.534, 5.112, 15.168], [9.509, 8.787, 16.623], [0.359, 2.947, 15.434], [2.465, 4.051, 13.967], [3.982, 5.105, 17.824], [0.697, 4.452, 12.859], [8.093, 1.706, 19.072]]}, "structure_after_r2SCAN": {"cell_angstrom": [10.5, 10.5, 29.0], "elements": "O O Si Si Si O O O Si O O Si O O Si O Si O Si Si O O O O O Si O Si O O O O Si O Si Si O O Si O O O O Si O O O O O O Si O O Si O O O O O O Si O Si O Si Si O O O Si Si O O O O O O O Hf O O Hf O Hf O Hf Hf O Hf O Hf Hf O O Hf O O O Hf O O O O O O Hf O O Hf O O Hf O O Hf O Hf O Hf O Hf Hf Hf O Hf O Hf O O O Hf O O O O O O O O O Hf O O Hf O O O Sc O O Sc O O O O Sc O Sc O V O O O V Sc Sc", "tags": "1110001110011001101110100001111000000010001001111010111100111110101110002211112111212211122112112221222112211121111121111221221112121211221111121111111111111111111111", "positions_angstrom": [[4.806, 9.236, 10.43], [9.684, 1.105, 10.136], [1.466, 6.964, 10.68], [5.177, 0.056, 6.781], [10.236, 8.836, 7.167], [8.065, 0.122, 8.48], [8.219, 0.639, 12.766], [1.576, 0.492, 10.715], [7.388, 10.168, 11.799], [1.141, 4.42, 7.56], [4.697, 5.555, 5.6], [5.141, 10.707, 15.788], [8.977, 1.061, 15.02], [2.021, 5.082, 5.196], [1.091, 3.98, 5.994], [0.435, 7.834, 11.609], [0.813, 8.092, 13.194], [6.965, 6.523, 6.744], [9.165, 10.182, 9.56], [4.808, 5.129, 9.332], [1.014, 6.326, 9.256], [5.476, 10.496, 8.344], [8.174, 6.671, 9.226], [4.266, 1.364, 6.382], [8.49, 2.088, 6.751], [3.159, 6.142, 5.726], [2.283, 10.496, 5.41], [5.158, 0.2, 9.9], [2.015, 5.772, 11.653], [1.46, 2.685, 9.896], [4.962, 6.745, 9.444], [9.384, 10.019, 6.371], [2.674, 8.983, 5.924], [4.204, 9.258, 6.502], [2.622, 1.268, 6.394], [8.585, 3.684, 6.408], [8.774, 4.814, 7.588], [2.877, 6.382, 7.313], [2.395, 1.351, 9.549], [6.706, 0.15, 6.175], [2.934, 7.616, 5.042], [1.292, 8.655, 6.756], [2.3, 8.689, 15.866], [8.154, 0.487, 6.902], [1.854, 2.555, 5.816], [8.403, 9.392, 10.751], [3.232, 4.745, 9.246], [6.843, 9.031, 12.838], [5.443, 4.338, 10.588], [9.471, 7.399, 6.974], [6.297, 4.499, 11.979], [7.084, 4.106, 5.817], [4.479, 7.146, 11.947], [0.477, 1.746, 10.858], [6.369, 0.582, 10.897], [2.672, 7.918, 10.202], [10.009, 3.853, 5.561], [5.543, 4.683, 7.964], [2.249, 8.89, 13.243], [9.821, 5.333, 11.009], [8.484, 5.982, 10.629], [7.29, 3.293, 12.226], [3.242, 8.756, 14.541], [2.164, 1.002, 7.954], [4.241, 7.761, 10.494], [2.068, 5.464, 8.377], [0.024, 2.581, 12.174], [3.96, 1.308, 9.94], [7.213, 5.936, 11.592], [8.352, 6.4, 7.606], [6.032, 5.204, 6.49], [10.206, 9.215, 8.748], [8.825, 3.611, 22.046], [1.319, 10.472, 21.427], [9.342, 2.034, 20.18], [4.286, 9.974, 14.575], [7.577, 6.688, 14.411], [4.009, 6.978, 18.075], [2.761, 8.872, 21.876], [9.069, 3.719, 18.221], [3.596, 4.089, 18.729], [1.669, 3.691, 15.68], [9.403, 8.956, 23.69], [5.164, 3.853, 20.245], [1.35, 1.877, 23.352], [2.53, 1.836, 21.689], [6.162, 3.281, 16.327], [4.401, 5.948, 20.727], [8.773, 2.501, 13.534], [3.579, 3.654, 21.842], [8.136, 1.693, 21.841], [0.053, 0.383, 19.718], [9.368, 0.56, 18.059], [6.26, 5.028, 22.586], [5.353, 10.704, 20.642], [1.733, 10.62, 18.341], [9.216, 7.306, 21.805], [6.662, 8.019, 23.617], [5.387, 6.892, 22.665], [2.328, 8.44, 19.934], [9.33, 10.447, 21.55], [0.954, 3.828, 21.552], [1.43, 8.924, 23.506], [6.855, 4.999, 19.92], [0.95, 2.918, 17.644], [0.076, 7.198, 23.266], [1.173, 7.087, 21.567], [1.488, 2.074, 19.9], [5.332, 7.515, 19.648], [1.512, 5.394, 19.558], [1.342, 5.303, 23.575], [2.839, 1.85, 18.146], [9.479, 7.003, 18.002], [7.352, 5.144, 16.599], [0.218, 7.617, 16.058], [6.991, 7.53, 18.489], [8.169, 5.515, 21.807], [1.259, 7.8, 17.79], [0.235, 3.778, 19.501], [4.064, 10.696, 17.075], [0.473, 7.157, 19.548], [2.473, 5.448, 21.866], [-0.039, 3.66, 23.246], [7.574, 2.028, 16.931], [7.832, 8.815, 22.212], [9.345, 1.695, 23.534], [2.929, 9.032, 17.966], [9.483, 5.465, 20.087], [4.667, 4.892, 16.415], [6.829, 10.609, 22.21], [8.104, 5.562, 18.407], [9.366, 5.486, 23.587], [7.617, 3.58, 14.848], [4.846, 8.663, 21.428], [6.853, 7.306, 21.148], [9.814, 8.972, 19.542], [3.391, 7.039, 22.927], [3.757, 0.296, 22.114], [4.672, 9.349, 19.126], [7.106, 10.436, 19.402], [8.336, 9.079, 18.163], [6.434, 2.26, 20.811], [4.065, 1.675, 19.889], [0.137, 10.545, 23.14], [3.093, 2.569, 16.314], [5.432, 1.731, 15.347], [4.136, 7.365, 14.443], [5.941, 7.297, 13.359], [1.133, 6.695, 14.005], [5.362, 5.09, 13.176], [9.553, 2.102, 16.655], [10.155, 8.732, 14.104], [9.807, 5.808, 15.778], [9.24, 4.707, 13.512], [5.889, 3.119, 18.369], [3.338, 5.823, 13.252], [2.061, 5.45, 16.635], [8.255, 9.812, 14.681], [6.55, 9.869, 15.932], [8.369, 5.316, 14.986], [9.17, 8.899, 16.346], [-0.043, 2.998, 15.002], [2.224, 4.251, 13.818], [3.535, 5.365, 17.534], [0.538, 4.655, 12.665], [7.586, 1.958, 18.842]]}, "run_times": ["melt and quench of 2 cells with the learned potential PET-MAD, 64 runs (166 atoms): 2,687 to 6,491 s each on 4 vCPUs (AMD EPYC, Intel Xeon).", "r²SCAN relaxation, 128 runs (166 atoms): 112 to 1,077 s each on 16 vCPUs (AMD EPYC, Intel Xeon).", "HSE06 single point, 4 runs (166 atoms): 555 to 1,062 s each on 16 vCPUs (AMD EPYC, Intel Xeon)."]}